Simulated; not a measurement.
{"formula": "Sc6PN2S3", "space_group": "C2/m", "property": "electric field gradients and quadrupole couplings", "method": {"name": "r²SCAN", "program": "dft", "known_error": "In our tests on 74 crystals, 83 quadrupole couplings of various elements lay typically 10% from the measured ones, and within 25% four times in five, though small ones can be far off."}, "notes": ["The gradients are for atoms at rest. Vzz is the tensor's principal value of largest size. A coupling is the size of eQVzz/h, for the isotope's tabulated quadrupole moment Q (Stone, IAEA, INDC(NDS)-0833, 2021). A site's number counts its element's sites in the structure's order."], "caution": "Some of these results are doubtful; see the notes after them.", "structure": {"cell": {"a": 15.539, "b": 3.493, "c": 7.179, "beta": 104.7}, "sites": [["Sc", "4i", 0.1704, 0, 0.1244], ["Sc", "4i", 0.1798, 0, 0.5614], ["Sc", "4i", 0.4804, 0, 0.7406], ["P", "2a", 0, 0, 0], ["N", "4i", 0.3288, 0, 0.6603], ["S", "2c", 0, 0, 0.5], ["S", "4i", 0.3367, 0, 0.1693]], "relaxed_in": "r²SCAN", "starting_structure": "a calculated one from the Alexandria database"}, "values": {"sites": {"Sc1": {"Vzz_1e21_V_per_m2": -1.99, "asymmetry": 0.01, "Vzz_axis": "along its bonds to P and S", "isotope": "45Sc", "quadrupole_coupling_size_MHz": 10.6, "highest_NQR_line_MHz": 2.27}, "Sc2": {"Vzz_1e21_V_per_m2": -0.72, "asymmetry": 0.93, "Vzz_axis": "towards a neighbouring N", "isotope": "45Sc", "quadrupole_coupling_size_MHz": 3.84, "highest_NQR_line_MHz": 0.746}, "Sc3": {"Vzz_1e21_V_per_m2": 1.61, "asymmetry": 0.56, "Vzz_axis": "towards a neighbouring N", "isotope": "45Sc", "quadrupole_coupling_size_MHz": 8.54, "highest_NQR_line_MHz": 1.77}, "P": {"Vzz_1e21_V_per_m2": 0.49, "asymmetry": 0.88}, "N": {"Vzz_1e21_V_per_m2": -0.84, "asymmetry": 0.47, "isotope": "14N", "quadrupole_coupling_size_MHz": 0.414, "highest_NQR_line_MHz": 0.359}, "S1": {"Vzz_1e21_V_per_m2": 2.59, "asymmetry": 0.32, "isotope": "33S", "quadrupole_coupling_size_MHz": 4.35, "highest_NQR_line_MHz": 2.21}, "S2": {"Vzz_1e21_V_per_m2": 1.95, "asymmetry": 0.17, "isotope": "33S", "quadrupole_coupling_size_MHz": 3.27, "highest_NQR_line_MHz": 1.64}}}, "ground_state": {"method": "r²SCAN", "program": "dft", "energy_above_hull_meV_per_atom": 88, "magnetic_order": "none"}, "notes_on_the_results": {"notes": ["At Sc2, a coarser mesh of k-points changes the gradient by 7%.", "At P, N, S1 and S2, a coarser mesh of k-points may change the gradient by up to a quarter, or by 0.04 × 10²¹ V/m² where it is small.", "Where the asymmetry is near 1, Vzz's sign and axis say little."]}, "run_times": {"this_property": ["r²SCAN single point with electric field gradients, 2 runs (12 atoms): 12 s (525 k-points) and 18 s (972 k-points) on 16 vCPUs (AMD EPYC)."]}}